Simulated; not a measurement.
{"conductor": "CuAl2 (θ phase)", "boundary": "(101)[010] symmetric tilt boundary", "disorientation_deg": 77, "guest": "S in place of Al", "series": ["The resistance that guests add to the (101)[010] symmetric tilt boundary of CuAl2 (θ phase)", "The resistance that S adds to conductors' grain boundaries"], "method": "Landauer transmission at zero bias between two semi-infinite perfect crystals, from plane-wave PAW DFT in our DFT code, in r²SCAN, PBEsol and LAK (the meta-GGA of Lebeda, Aschebrock and Kümmel), all on one structure. The junction's potential comes from a slab of 81 atoms, with about 15 Å or more of each crystal, k-points that span 38 Å or more, a Gaussian smearing of 0.1 eV and no search for lower electronic states. Each crystal's potential comes from a bulk run of its own. The plane waves fade out smoothly around 450 eV in r²SCAN, 360 eV in PBEsol and 570 eV in LAK. The conductance per area, G, is averaged over the electrons' energies at 300 K, with the atoms at rest, and is summed over 1,529 inequivalent k-points in r²SCAN, which the program refined. With G₁ and G₂ the perfect crystals' ballistic conductances, the specific resistance is 1/G − (1/G₁ + 1/G₂)/2, a formula that takes the arriving electrons' directions to be randomised. 1 fΩ m² is 10⁻¹⁵ Ω m². Those sizes and methods are of the cell with 4.34 guests per nm². The clean boundary has the same cutoffs, in its own repeat.", "structure_found_by": "The clean boundary is flat, ordered and at 0 K. 2,770 trials on interatomic potentials, ranked by the learned potential PET-MAD, proposed its forms, at the crystal's own composition. r²SCAN relaxed the best in a periodic bicrystal, whose boundaries are about 13 Å apart, and this is the lowest that ended soundly, or the simplest that ties with it. It was then set between two perfect crystals at r²SCAN's lattice, which were held at the offset of that bicrystal's grains, and r²SCAN relaxed the 21 Å between them again, in a slab with about 7 Å or more of each. At 1.08 guests per nm², a learned potential proposed the guest's sites, r²SCAN relaxed 6 of them, and the lowest sound one was taken. Each denser cell starts from that site in a smaller repeat, with no new search, so it needn't be the lowest form at its coverage, and whether it would form wasn't calculated. Every cell was relaxed as a bicrystal with guests at one of its two boundaries, whose grains could part and slide, and then between perfect crystals as the clean one was. The guests are an ordered array, and not a random one. The dilute guest had no moment over 0.1 μB, so no cell has spin.", "tests": "On 15 ordered grain boundaries in 11 conductors, 25 Å of each crystal in the slab changed the resistance by at most 0.5%. Relaxing a region about 10 Å thicker around each of those boundaries changed its resistance by at most 2%. As a second code, SIESTA with TBtrans repeated 200 of our smaller ordered boundaries in PBEsol, on the same structures and by the same formula. Of those, 95 had a guest, and 183 were drawn at random. It gave no result on 2 more. Our DFT code's whole resistance differed from SIESTA's by a median 1.3%, and by at most 20%. In seven null tests, in which the guest was the host's own atom in a shaken supercell, the resistance came within 1.5% of the clean boundary's, and our margin for a real change is twice that. Without the refined run, what the guests add in the main method moved by a median 0.2% of the clean boundary's resistance, and by at most 3%, in 51 cells of 19 cases. A null test at copper's coherent twin was then 3.6% off, so without that run the margin is 7% at a boundary that reflects under a tenth.", "lab_check": "We found no usable measurement of what a known amount of an impurity adds to a boundary's resistance. On elemental metals' clean boundaries this method missed its lab check, as in earlier studies, since real polycrystals resisted up to several times as much.", "the_dilute_site": {"about": "In r²SCAN, PBEsol and RPBE, on r²SCAN's structures, scaled to each method's lattice, at a fixed length and at 0 K. A negative energy favours the boundary over the guest's lowest such site in the bulk. In 20 tests, twice the area moved such an energy by about 0.04 eV on average (3 to 6% of the mean size), and by 0.2 eV at most. The lab check above isn't of these energies.", "sort": "in place of Al", "distance_from_the_boundary's_plane_A": 0.0}, "by_coverage": [{"guests_per_nm2": 1.08, "guests'_spacing_along_their_rows_and_between_those_A": [9.8, 9.5], "doubts": ["Some of these results are doubtful; see the notes after them."], "results": {"r²SCAN": {"specific_resistance_fOhm_m2": 0.761, "conductance_per_fOhm_m2": 0.5604, "perfect_crystal's_ballistic_conductance_per_fOhm_m2": 0.976, "percent_of_channels_reflected": 42.6, "program's_estimate_of_the_k_sum's_error_in_the_conductance_percent": 0.8}, "PBEsol": {"specific_resistance_fOhm_m2": 0.702, "conductance_per_fOhm_m2": 0.5915, "perfect_crystal's_ballistic_conductance_per_fOhm_m2": 1.01, "percent_of_channels_reflected": 41.5, "program's_estimate_of_the_k_sum's_error_in_the_conductance_percent": 0.8}, "LAK": {"specific_resistance_fOhm_m2": 0.782, "conductance_per_fOhm_m2": 0.5475, "perfect_crystal's_ballistic_conductance_per_fOhm_m2": 0.957, "percent_of_channels_reflected": 42.8, "program's_estimate_of_the_k_sum's_error_in_the_conductance_percent": 0.8}}, "clean_boundary's_specific_resistance_fOhm_m2": {"r²SCAN": 0.669, "PBEsol": 0.637, "LAK": 0.677}, "added_resistance_fOhm_m2": {"r²SCAN": 0.092, "PBEsol": 0.065, "LAK": 0.105}, "added_as_percent_of_the_clean": {"r²SCAN": 14, "PBEsol": 10, "LAK": 15}, "agreement": "All 3 methods with a value have it raise the resistance, by 10% to 15%.", "in_r²SCAN": {"guest's_neighbours_within_1.25_times_its_shortest_bonds_A": {"Al": [2.34, 2.34, 2.48], "Cu": [2.69]}, "widening_over_the_clean_boundary_A": 0.08, "grains'_slide_from_the_start_A": 0.0, "largest_change_in_a_distance_under_3.5_A_from_the_start_A": 0.03, "guest's_Bader_charge_e": "left out, as the program doubted its basins"}, "notes_on_the_results": {"doubts": ["In r²SCAN and PBEsol and LAK this cell or the clean one lacks the second, refined self-consistent run, so their difference is less sure."]}}, {"guests_per_nm2": 4.34, "guests'_spacing_along_their_rows_and_between_those_A": [4.9, 4.7], "doubts": ["Some of these results are doubtful; see the notes after them."], "results": {"r²SCAN": {"specific_resistance_fOhm_m2": 1.43, "conductance_per_fOhm_m2": 0.4075, "perfect_crystal's_ballistic_conductance_per_fOhm_m2": 0.977, "percent_of_channels_reflected": 58.3, "program's_estimate_of_the_k_sum's_error_in_the_conductance_percent": 0.7}, "PBEsol": {"specific_resistance_fOhm_m2": 1.3, "conductance_per_fOhm_m2": 0.4371, "perfect_crystal's_ballistic_conductance_per_fOhm_m2": 1.01, "percent_of_channels_reflected": 56.8, "program's_estimate_of_the_k_sum's_error_in_the_conductance_percent": 0.7}, "LAK": {"specific_resistance_fOhm_m2": 1.5, "conductance_per_fOhm_m2": 0.3931, "perfect_crystal's_ballistic_conductance_per_fOhm_m2": 0.957, "percent_of_channels_reflected": 58.9, "program's_estimate_of_the_k_sum's_error_in_the_conductance_percent": 0.7}}, "clean_boundary's_specific_resistance_fOhm_m2": {"r²SCAN": 0.669, "PBEsol": 0.637, "LAK": 0.677}, "added_resistance_fOhm_m2": {"r²SCAN": 0.762, "PBEsol": 0.661, "LAK": 0.822}, "added_as_percent_of_the_clean": {"r²SCAN": 114, "PBEsol": 104, "LAK": 121}, "agreement": "All 3 methods with a value have it raise the resistance, by 104% to 121%.", "in_r²SCAN": {"guest's_neighbours_within_1.25_times_its_shortest_bonds_A": {"Al": [2.34, 2.34, 2.51, 2.52], "Cu": [2.48]}, "widening_over_the_clean_boundary_A": 0.26, "grains'_slide_from_the_start_A": 0.01, "largest_change_in_a_distance_under_3.5_A_from_the_start_A": 0.46, "guest's_Bader_charge_e": -1.69}, "notes_on_the_results": {"doubts": ["In r²SCAN and PBEsol and LAK this cell or the clean one lacks the second, refined self-consistent run, so their difference is less sure."]}}], "the_boundary": {"about": "In r²SCAN, for the clean boundary in the periodic bicrystal. A bond joins unlike atoms within 3.2 Å. An atom is disturbed if its neighbours lie, as a root mean square, over a tenth of the shortest bond from their places in either grain. So small an energy is sensitive to the k-points. ", "lattice_constants_A": [6.001, 6.001, 4.8], "energy_J_m2": 0.232, "excess_volume_A3_per_A2": 0.16, "repeat's_area_A2": 23.1, "the_boundary's_plane_is": "a mirror", "disturbed_atoms_per_nm2": 13.0, "net_bonds_missing_per_nm2": 0.0, "shortest_distances_A": {"bicrystal": {"Al–Al": 2.66, "Al–Cu": 2.4, "Cu–Cu": 2.41}, "bulk": {"Al–Al": 2.7, "Al–Cu": 2.56, "Cu–Cu": 2.4}}}, "structure_at_4.34_guests_per_nm2": {"guest's_place_among_the_atoms_between_counted_from_0": 17, "repeat_in_the_plane_A": [[3.0007, 3.8423, 0.0], [-3.0007, 3.8423, 0.0]], "lower_crystal": {"fills_the_heights_below_A": 2.892, "vectors_A": [[3.0007, 3.8423, 0.0], [-3.0007, 3.8423, 0.0], [0.0, 2.9978, 3.7484]], "atoms_A": [["Cu", 2.965, 5.416, 3.83], ["Cu", 2.965, 6.915, 5.704], ["Al", 6.921, 3.92, 3.489], ["Al", 2.009, 4.568, 6.044], ["Al", 3.921, 3.07, 4.17], ["Al", 5.01, 5.419, 5.364]]}, "atoms_between_A": [["Al", 0.923, 3.917, 3.478], ["Cu", -0.029, 1.573, 3.822], ["Al", -2.072, 3.074, 4.176], ["Al", -0.974, 5.415, 5.357], ["Cu", -0.016, 3.062, 5.698], ["Al", 2.031, 4.554, 6.034], ["Al", -2.046, 3.057, 7.237], ["Cu", -0.016, 4.565, 7.557], ["Al", 0.946, 2.213, 7.906], ["Al", 2.018, 4.533, 9.079], ["Cu", -0.005, 6.05, 9.446], ["Al", -0.945, 3.728, 9.776], ["Al", 0.972, 2.245, 10.947], ["Cu", 3.004, 3.8, 11.275], ["Al", 1.249, 5.503, 11.602], ["Al", 2.021, 3.091, 13.402], ["Cu", 0.585, 1.136, 13.402], ["S", 0.034, 4.621, 13.402], ["Al", 1.249, 5.504, 15.202], ["Cu", 3.004, 3.801, 15.528], ["Al", 0.971, 2.246, 15.856], ["Al", -0.945, 3.728, 17.027], ["Cu", -0.005, 6.05, 17.357], ["Al", 2.018, 4.533, 17.724], ["Al", 0.946, 2.214, 18.897], ["Cu", -0.017, 4.565, 19.246], ["Al", -2.047, 3.057, 19.567], ["Al", 2.031, 4.555, 20.77], ["Cu", -0.016, 3.062, 21.106], ["Al", -0.974, 5.416, 21.446], ["Al", -2.072, 3.074, 22.628], ["Cu", -0.03, 1.574, 22.981], ["Al", 0.922, 3.918, 23.325]], "upper_crystal": {"fills_the_heights_above_A": 23.911, "vectors_A": [[-3.0007, -3.8423, 0.0], [3.0007, -3.8423, 0.0], [0.0, -2.9978, 3.7484]], "atoms_A": [["Cu", 5.965, 3.073, 21.1], ["Cu", 5.965, 1.574, 22.974], ["Al", 2.009, 4.569, 20.759], ["Al", 6.921, 3.921, 23.314], ["Al", 5.009, 5.42, 21.44], ["Al", 3.92, 3.07, 22.634]]}}, "run_times": ["r²SCAN relaxation between two leads, in our DFT code (57 atoms): 10 s on one H200.", "r²SCAN relaxation of a bicrystal and its third vector, in our DFT code (168 atoms): 66 s on 32 vCPUs (AMD EPYC).", "r²SCAN relaxation of a bicrystal and its third vector, in our DFT code (168 atoms): 11 s on one H200.", "r²SCAN relaxation between two leads, in our DFT code, 2 runs (57 to 228 atoms): 38 to 131 s each on 32 vCPUs (AMD EPYC).", "r²SCAN transmission in our DFT code (324 atoms): 336 s on one H100.", "PBEsol transmission in our DFT code (324 atoms): 274 s on one H100.", "LAK transmission in our DFT code (324 atoms): 485 s on one H100.", "r²SCAN transmission in our DFT code, 2 runs (81 atoms): 610 to 820 s each on 32 vCPUs (AMD EPYC, Intel Xeon).", "PBEsol transmission in our DFT code, 2 runs (81 atoms): 344 to 2,052 s each on 32 vCPUs (AMD EPYC, Intel Xeon).", "LAK transmission in our DFT code, 2 runs (81 atoms): 951 to 1,171 s each on 32 vCPUs (AMD EPYC).", "r²SCAN relaxation of a bicrystal and its third vector, in our DFT code, 2 runs (42 atoms): 17 to 96 s each on 16 vCPUs (AMD EPYC)."]}